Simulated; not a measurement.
{"formula": "C13H13IO4S", "space_group": "P-1", "property": "orbital make-up of the electronic states", "method": {"name": "r²SCAN+rVV10, with Löwdin's projections of the states", "program": "our DFT code", "known_error": "In our tests on 61 crystals, our DFT code and VASP agreed within 0.05 eV on a centre and 1 point on a share nine times in ten, but another choice of orbitals often changes a share by 10 to 60% of itself, and typically moves a centre by 0.1 eV, or by 0.3 for an early metal's d and 0.7 for a metal's p."}, "notes": ["Our DFT code projects the states on free atoms' orbitals, made orthogonal by Löwdin's method, and our own script averages over energy, so counts and shares are approximate.", "A shell's centre is the mean energy of the middle 80% of its filled states, over all its element's atoms, and its marks are the means around their 10% and 90% points. Its count includes its share of the bonds, so a formally empty shell has one too.", "Energies are from the valence-band top, and states are counted down to −12 eV. A shell may have gaps between its marks, so its centre is a mean and needn't be a level. Weight in a distant band can pull a mark far out, and the centre too.", "The shares of the highest filled and the lowest empty state are means over any states that are degenerate with them. Those within 0.3 eV can differ, since a flatter band nearby can outweigh that state.", "The rest of the states lies in shells that aren't named, such as most elements' outer s, or in no orbital, as between the atoms.", "These states are calculated without spin–orbit coupling, which would split I 5p.", "The remaining notes are on the crystal's structure and ground state.", "In a crystal of molecules, the gap in r²SCAN+rVV10 was typically 35 to 45% narrower than by G₀W₀ in our tests."], "caution": "Some of these results are doubtful; see the notes after them.", "structure": {"cell": {"a": 8.401, "b": 9.696, "c": 9.781, "alpha": 69.79, "beta": 78.08, "gamma": 65.2}, "sites": [["C", "2i", 0.0067, 0.2534, 0.0186], ["C", "2i", 0.021, 0.2214, 0.5757], ["C", "2i", 0.0299, 0.8763, 0.2978], ["C", "2i", 0.0467, 0.733, 0.5594], ["C", "2i", 0.1546, 0.9305, 0.3105], ["C", "2i", 0.1703, 0.7877, 0.5719], ["C", "2i", 0.2198, 0.8861, 0.4463], ["C", "2i", 0.2407, 0.0321, 0.213], ["C", "2i", 0.3479, 0.0425, 0.293], ["C", "2i", 0.3739, 0.3077, 0.2057], ["C", "2i", 0.4001, 0.5503, 0.1762], ["C", "2i", 0.4665, 0.1292, 0.2566], ["C", "2i", 0.4712, 0.3969, 0.7905], ["H", "2i", 0.0058, 0.6657, 0.9219], ["H", "2i", 0.0011, 0.6571, 0.6546], ["H", "2i", 0.0261, 0.0889, 0.805], ["H", "2i", 0.0171, 0.6809, 0.0956], ["H", "2i", 0.0804, 0.8115, 0.9344], ["H", "2i", 0.2244, 0.7555, 0.675], ["H", "2i", 0.2734, 0.5877, 0.2382], ["H", "2i", 0.3434, 0.4396, 0.8497], ["H", "2i", 0.3769, 0.5943, 0.0602], ["H", "2i", 0.4534, 0.4409, 0.6735], ["H", "2i", 0.4353, 0.9042, 0.8326], ["H", "2i", 0.4602, 0.9044, 0.6496], ["H", "2i", 0.479, 0.7325, 0.1757], ["O", "2i", 0.2316, 0.3794, 0.1551], ["O", "2i", 0.2315, 0.9831, 0.9703], ["O", "2i", 0.3356, 0.9556, 0.4358], ["O", "2i", 0.4748, 0.3776, 0.219], ["S", "2i", 0.2306, 0.1124, 0.0229], ["I", "2i", 0.2102, 0.3049, 0.5883]], "relaxed_in": "r²SCAN+rVV10", "starting_structure": "a measured one from the Crystallography Open Database"}, "values": {"filled_shells": {"C 2p": {"electrons_per_atom": 2.7, "centre_eV": -5.17, "lower_mark_eV": -9.2, "upper_mark_eV": -1.4}, "H 1s": {"electrons_per_atom": 0.7, "centre_eV": -5.63, "lower_mark_eV": -10.2, "upper_mark_eV": -3.1}, "O 2p": {"electrons_per_atom": 4.5, "centre_eV": -4.24, "lower_mark_eV": -8.4, "upper_mark_eV": -1.1}, "S 3p": {"electrons_per_atom": 2.8, "centre_eV": -4.96, "lower_mark_eV": -8.7, "upper_mark_eV": -0.8}, "I 5p": {"electrons_per_atom": 5.0, "centre_eV": -1.64, "lower_mark_eV": -4.3, "upper_mark_eV": -0.4}}, "shares_within_0.3_eV_of_the_valence_band_top_percent": {"C 2p": 44, "O 2p": 24, "I 5p": 17, "S 3p": 8, "H 1s": 1, "the rest": 5}, "shares_within_0.3_eV_of_the_conduction_band_bottom_percent": {"C 2p": 80, "I 5p": 4, "O 2p": 4, "H 1s": 3, "S 3p": 1, "the rest": 9}, "shares_of_the_highest_filled_state_percent": {"C 2p": 47, "O 2p": 30, "S 3p": 11, "I 5p": 4, "H 1s": 1, "the rest": 6}, "shares_of_the_lowest_empty_state_percent": {"C 2p": 84, "O 2p": 6, "H 1s": 3, "S 3p": 2, "the rest": 6}}, "ground_state": {"method": "r²SCAN+rVV10", "program": "our DFT code", "energy_above_hull_meV_per_atom": 234, "magnetic_order": "none"}, "notes_on_the_results": {"notes": ["What a shell has below the lowest energy that is counted, as in the 2s bands of N, O and F, is left out, so its count can be short. That limit may run through a band here, so the marks and centres of H 1s may depend on it."]}, "run_times": {"this_property": ["Our DFT code, r²SCAN+rVV10 single point with density of states (64 atoms, 36 k-points, 336-point k-mesh for the density of states): 1.9 min on 16 vCPUs (AMD EPYC)."]}}